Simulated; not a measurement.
{"series": "ZrO2 with n Cd on cation sites and n anion vacancies, in a cell of 32 formula units, stress-free", "what_changes": "the number n", "about": "These values are gathered from the members' own records, and the series may have further members that aren't given here. A pair of members is compared in the methods that have both. The methods disagree on it if two put it in opposite orders, each by more than any stated margin, and it's otherwise too close to tell if one is within that margin. Signs are counted likewise. A percentage is null where the mean size is within the margin. Agreement between methods doesn't show that they're right.", "quantities": [{"quantity": "the monoclinic (P2₁/c) phase's energy over the polar phase's, in meV per formula unit", "methods_and_checks": ["DFT, from structures that the learned potential PET-MAD proposed. Each semilocal functional has its own relaxations, and any other method is a single point on those of r²SCAN+rVV10. The nearest checks against measurements follow, for r²SCAN+rVV10. The tetragonal phase's energy over the monoclinic's at 0 K, against the heats of that change in hot HfO2 and ZrO2: 28% too high on 2 values (mark 30%); the change is 98% off. This missed our marks. Whether the dopants with which one lab found a high remanent polarisation (Y, La, Sr, Ba, Nd, Sm and Er) favour polar over monoclinic HfO2, at 6.25%, more than those with a low one (Al, Ga, In, Mg, Co and Ni): 42 of 42 pairs go the right way. This met our marks. The order within either group wasn't tested. Which way HfO2's phases move with more Y, Sr, Ba, Mg or Ce, against experiment: 5 of 6 go the right way. This met our marks. The wrong one is Mg's."], "members": [{"member": "n = 0 (Zr32O64)", "r²SCAN+rVV10": -34.2, "r²SCAN": -50.4, "PBEsol": -52.7, "LDA": -39.5, "HSE06": -62.7, "RPA@r²SCAN": -39.3}, {"member": "n = 1 (Zr31CdO63)", "r²SCAN+rVV10": -32.7, "r²SCAN": -48.8, "PBEsol": -50.5, "LDA": -37.5, "HSE06": -61.7}, {"member": "n = 2 (Zr30Cd2O62)", "r²SCAN": -41.2, "PBEsol": -42.7, "LDA": -30.5, "HSE06": -55.8}, {"member": "n = 3 (Zr29Cd3O61)", "note": "The polar phase isn't kept in LDA. Its own record lists a doubt. The cell that is listed as the polar phase is strongly distorted, and lies 31% of the way to the tetragonal phase.", "r²SCAN": -41.3, "PBEsol": -43.1, "HSE06": -53.8}]}, {"quantity": "the tetragonal (P4₂/nmc) phase's energy over the polar phase's, in meV per formula unit", "methods_and_checks": ["DFT, from structures that the learned potential PET-MAD proposed. Each semilocal functional has its own relaxations, and any other method is a single point on those of r²SCAN+rVV10. The nearest checks against measurements follow, for r²SCAN+rVV10. The tetragonal phase's energy over the monoclinic's at 0 K, against the heats of that change in hot HfO2 and ZrO2: 28% too high on 2 values (mark 30%); the change is 98% off. This missed our marks. Whether the dopants with which one lab found a high remanent polarisation (Y, La, Sr, Ba, Nd, Sm and Er) favour polar over monoclinic HfO2, at 6.25%, more than those with a low one (Al, Ga, In, Mg, Co and Ni): 42 of 42 pairs go the right way. This met our marks. The order within either group wasn't tested. Which way HfO2's phases move with more Y, Sr, Ba, Mg or Ce, against experiment: 5 of 6 go the right way. This met our marks. The wrong one is Mg's."], "members": [{"member": "n = 0 (Zr32O64)", "r²SCAN+rVV10": 26.8, "r²SCAN": 30.4, "PBEsol": 26.0, "LDA": 10.1, "HSE06": 31.7, "RPA@r²SCAN": 24.3}, {"member": "n = 1 (Zr31CdO63)", "r²SCAN+rVV10": 17.0, "r²SCAN": 21.5, "PBEsol": 17.1, "LDA": 0.5, "HSE06": 22.4}, {"member": "n = 2 (Zr30Cd2O62)", "r²SCAN": -6.0, "PBEsol": -8.5, "LDA": -25.2, "HSE06": -6.1}, {"member": "n = 3 (Zr29Cd3O61)", "note": "The polar phase isn't kept in LDA. Its own record lists a doubt. The cell that is listed as the polar phase is strongly distorted, and lies 31% of the way to the tetragonal phase. The cell that is listed as tetragonal is so only on average. It has distorted with the cell's own period, and only 66% of the Hf and Zr that could have eight bonds keep them. An undistorted tetragonal phase would lie higher.", "r²SCAN": -53.5, "PBEsol": -57.8, "HSE06": -53.5}]}, {"quantity": "the polar phase's gap, in eV", "methods_and_checks": ["DFT, from structures that the learned potential PET-MAD proposed. Each semilocal functional has its own relaxations, and any other method is a single point on those of r²SCAN+rVV10. The gap counts a defect's level. The nearest checks against measurements follow. The HSE06 gap, against a film of Hf0.5Zr0.5O2: 6% too high on 1 value (mark 10%). This met our marks."], "members": [{"member": "n = 0 (Zr32O64)", "r²SCAN+rVV10": 4.4, "r²SCAN": 4.4, "PBEsol": 3.87, "LDA": 3.9, "HSE06": 5.52, "G₀W₀@r²SCAN": 5.76}, {"member": "n = 1 (Zr31CdO63)", "r²SCAN+rVV10": 3.55, "r²SCAN": 3.62, "PBEsol": 3.15, "LDA": 3.11, "HSE06": 4.63}, {"member": "n = 2 (Zr30Cd2O62)", "r²SCAN+rVV10": 3.51, "r²SCAN": 3.59, "PBEsol": 3.12, "LDA": 3.08, "HSE06": 4.59}, {"member": "n = 3 (Zr29Cd3O61)", "note": "The polar phase isn't kept in LDA. Its own record lists a doubt. The cell that is listed as the polar phase is strongly distorted, and lies 31% of the way to the tetragonal phase.", "r²SCAN+rVV10": 3.78, "r²SCAN": 3.8, "PBEsol": 3.33, "HSE06": 4.88}], "agreement": {"margin": 0.03, "all methods": {"on_each_member's_sign": {"agree": 4, "disagree": 0}, "on_each_pair's_order": {"agree": 5, "disagree": 0, "too_close_to_tell": 1}}, "r²SCAN against r²SCAN+rVV10": {"on_each_member's_sign": {"agree": 4, "disagree": 0}, "on_each_pair's_order": {"agree": 5, "disagree": 0, "too_close_to_tell": 1}, "mean_difference": 0.0425, "mean_absolute_difference_as_percent_of_the_mean_size": 1.1, "mean_absolute_difference_in_changes_between_members_as_percent_of_their_mean_size": 10.0}, "PBEsol against r²SCAN+rVV10": {"on_each_member's_sign": {"agree": 4, "disagree": 0}, "on_each_pair's_order": {"agree": 5, "disagree": 0, "too_close_to_tell": 1}, "mean_difference": -0.442, "mean_absolute_difference_as_percent_of_the_mean_size": 11.6, "mean_absolute_difference_in_changes_between_members_as_percent_of_their_mean_size": 16.2}, "HSE06 against r²SCAN+rVV10": {"on_each_member's_sign": {"agree": 4, "disagree": 0}, "on_each_pair's_order": {"agree": 6, "disagree": 0}, "mean_difference": 1.09, "mean_absolute_difference_as_percent_of_the_mean_size": 28.7, "mean_absolute_difference_in_changes_between_members_as_percent_of_their_mean_size": 4.8}, "LDA against r²SCAN+rVV10": {"on_each_member's_sign": {"agree": 3, "disagree": 0}, "on_each_pair's_order": {"agree": 2, "disagree": 0, "too_close_to_tell": 1}, "mean_difference": -0.457, "mean_absolute_difference_as_percent_of_the_mean_size": 12.0, "mean_absolute_difference_in_changes_between_members_as_percent_of_their_mean_size": 7.9}}}, {"quantity": "the barrier to uniform reversal by the tetragonal structure, in meV per formula unit", "methods_and_checks": ["DFT, from structures that the learned potential PET-MAD proposed. Each semilocal functional has its own relaxations, and any other method is a single point on those of r²SCAN+rVV10. A barrier is its top over the starting state, so it leaves out the larger climb from any lower structure on the way. Barriers have no measured values. The nearest checks against measurements follow, for r²SCAN+rVV10. The steepest slope of a uniform reversal's energy against its polarisation, on the route where it's least, against the coercive fields along c of (111) HfO2 films with Ce, Y or Zr: 7.7 times as large on 5 values (mark 50%). This missed our marks. Films switch by nuclei and moving walls."], "members": [{"member": "n = 0 (Zr32O64)", "r²SCAN+rVV10": 42.2, "r²SCAN": 40.8, "PBEsol": 41.5, "LDA": 39.0, "HSE06": 41.1, "RPA@r²SCAN": 45.6}, {"member": "n = 1 (Zr31CdO63)", "r²SCAN+rVV10": 32.1, "r²SCAN": 31.4, "PBEsol": 31.4, "LDA": 27.9, "HSE06": 30.7}, {"member": "n = 2 (Zr30Cd2O62)", "r²SCAN+rVV10": 32.2, "r²SCAN": 31.6, "PBEsol": 30.9, "LDA": 26.9, "HSE06": 30.3}, {"member": "n = 3 (Zr29Cd3O61)", "note": "No value, as the reversed state relaxed to a structure nearer to the tetragonal phase."}], "agreement": {"margin": 2.0, "all methods": {"on_each_member's_sign": {"agree": 3, "disagree": 0}, "on_each_pair's_order": {"agree": 2, "disagree": 0, "too_close_to_tell": 1}}, "r²SCAN against r²SCAN+rVV10": {"on_each_member's_sign": {"agree": 3, "disagree": 0}, "on_each_pair's_order": {"agree": 2, "disagree": 0, "too_close_to_tell": 1}, "mean_difference": -0.9, "mean_absolute_difference_as_percent_of_the_mean_size": 2.5, "mean_absolute_difference_in_changes_between_members_as_percent_of_their_mean_size": 7.9}, "PBEsol against r²SCAN+rVV10": {"on_each_member's_sign": {"agree": 3, "disagree": 0}, "on_each_pair's_order": {"agree": 2, "disagree": 0, "too_close_to_tell": 1}, "mean_difference": -0.9, "mean_absolute_difference_as_percent_of_the_mean_size": 2.5, "mean_absolute_difference_in_changes_between_members_as_percent_of_their_mean_size": 5.9}, "LDA against r²SCAN+rVV10": {"on_each_member's_sign": {"agree": 3, "disagree": 0}, "on_each_pair's_order": {"agree": 2, "disagree": 0, "too_close_to_tell": 1}, "mean_difference": -4.23, "mean_absolute_difference_as_percent_of_the_mean_size": 11.9, "mean_absolute_difference_in_changes_between_members_as_percent_of_their_mean_size": 20.8}, "HSE06 against r²SCAN+rVV10": {"on_each_member's_sign": {"agree": 3, "disagree": 0}, "on_each_pair's_order": {"agree": 2, "disagree": 0, "too_close_to_tell": 1}, "mean_difference": -1.47, "mean_absolute_difference_as_percent_of_the_mean_size": 4.1, "mean_absolute_difference_in_changes_between_members_as_percent_of_their_mean_size": 7.9}}}, {"quantity": "the barrier to uniform reversal across the cation planes, in meV per formula unit", "methods_and_checks": ["DFT, from structures that the learned potential PET-MAD proposed. Each semilocal functional has its own relaxations, and any other method is a single point on those of r²SCAN+rVV10. A barrier is its top over the starting state, so it leaves out the larger climb from any lower structure on the way. Barriers have no measured values. The nearest checks against measurements follow, for r²SCAN+rVV10. The steepest slope of a uniform reversal's energy against its polarisation, on the route where it's least, against the coercive fields along c of (111) HfO2 films with Ce, Y or Zr: 7.7 times as large on 5 values (mark 50%). This missed our marks. Films switch by nuclei and moving walls."], "members": [{"member": "n = 0 (Zr32O64)", "r²SCAN+rVV10": 129.1, "r²SCAN": 142.4, "PBEsol": 134.8, "LDA": 130.7, "HSE06": 163.8, "RPA@r²SCAN": 144.0}, {"member": "n = 1 (Zr31CdO63)", "r²SCAN+rVV10": 129.7, "r²SCAN": 141.3, "PBEsol": 134.0, "LDA": 131.4, "HSE06": 161.5}, {"member": "n = 2 (Zr30Cd2O62)", "r²SCAN+rVV10": 126.9, "r²SCAN": 136.4, "PBEsol": 129.6, "LDA": 128.4, "HSE06": 154.3}, {"member": "n = 3 (Zr29Cd3O61)", "note": "No value, as the reversed state distorted past our own limits for counting it as that phase, or changed its variant."}], "agreement": {"margin": 2.0, "all methods": {"on_each_member's_sign": {"agree": 3, "disagree": 0}, "on_each_pair's_order": {"agree": 2, "disagree": 0, "too_close_to_tell": 1}}, "r²SCAN against r²SCAN+rVV10": {"on_each_member's_sign": {"agree": 3, "disagree": 0}, "on_each_pair's_order": {"agree": 2, "disagree": 0, "too_close_to_tell": 1}, "mean_absolute_difference_as_percent_of_the_mean_size": 8.9, "mean_absolute_difference_in_changes_between_members_as_percent_of_their_mean_size": null}, "PBEsol against r²SCAN+rVV10": {"on_each_member's_sign": {"agree": 3, "disagree": 0}, "on_each_pair's_order": {"agree": 2, "disagree": 0, "too_close_to_tell": 1}, "mean_difference": 4.23, "mean_absolute_difference_as_percent_of_the_mean_size": 3.3, "mean_absolute_difference_in_changes_between_members_as_percent_of_their_mean_size": null}, "LDA against r²SCAN+rVV10": {"on_each_member's_sign": {"agree": 3, "disagree": 0}, "on_each_pair's_order": {"agree": 2, "disagree": 0, "too_close_to_tell": 1}, "mean_difference": 1.6, "mean_absolute_difference_as_percent_of_the_mean_size": 1.2, "mean_absolute_difference_in_changes_between_members_as_percent_of_their_mean_size": null}, "HSE06 against r²SCAN+rVV10": {"on_each_member's_sign": {"agree": 3, "disagree": 0}, "on_each_pair's_order": {"agree": 2, "disagree": 0, "too_close_to_tell": 1}, "mean_difference": 31.3, "mean_absolute_difference_as_percent_of_the_mean_size": 24.3, "mean_absolute_difference_in_changes_between_members_as_percent_of_their_mean_size": null}}}, {"quantity": "the barrier on the lowest free path found, in meV per formula unit", "methods_and_checks": ["DFT, from structures that the learned potential PET-MAD proposed. Each semilocal functional has its own relaxations, and any other method is a single point on those of r²SCAN+rVV10. A barrier is its top over the starting state, so it leaves out the larger climb from any lower structure on the way. On a free path the rows of atoms needn't reverse in step, so its barrier depends on the cell's size. The main method is r²SCAN+rVV10. The other methods have only the saddle that is highest in the main one. Barriers have no measured values. The nearest checks against measurements follow, for r²SCAN+rVV10. The steepest slope of a uniform reversal's energy against its polarisation, on the route where it's least, against the coercive fields along c of (111) HfO2 films with Ce, Y or Zr: 7.7 times as large on 5 values (mark 50%). This missed our marks. Films switch by nuclei and moving walls."], "members": [{"member": "n = 0 (Zr32O64)", "note": "Its rows are in step at its top.", "r²SCAN+rVV10": 42.2, "r²SCAN": 40.8, "PBEsol": 41.6, "LDA": 38.3, "HSE06": 40.9}, {"member": "n = 1 (Zr31CdO63)", "r²SCAN+rVV10": 28.4, "r²SCAN": 28.7, "PBEsol": 28.1, "LDA": 22.8, "HSE06": 28.3}, {"member": "n = 2 (Zr30Cd2O62)", "r²SCAN+rVV10": 27.6, "r²SCAN": 31.4, "PBEsol": 29.0, "LDA": 28.7}, {"member": "n = 3 (Zr29Cd3O61)", "note": "No value, for a reason that its own record gives."}]}, {"quantity": "the polarisation that reverses by the tetragonal structure, in μC/cm²", "methods_and_checks": ["DFT, from structures that the learned potential PET-MAD proposed. Each semilocal functional has its own relaxations, and any other method is a single point on those of r²SCAN+rVV10. The nearest checks against measurements follow, for r²SCAN+rVV10. The polarisation by the tetragonal route, against spontaneous ones inferred from Y-doped HfO2 films: 12% off on 3 values (mark 20%). This met our marks. That polarisation, against √3 times the remanent one of (111) HfO2 films with Ce, Y or Zr: 2.1 times as large on 5 values (mark 20%); the changes are 46% off; 2 of 2 go the right way. This missed our marks. A remanent value counts only the part of a film that is polar and switches."], "members": [{"member": "n = 0 (Zr32O64)", "r²SCAN+rVV10": 53.7, "r²SCAN": 51.7, "PBEsol": 54.5, "LDA": 56.4}, {"member": "n = 1 (Zr31CdO63)", "r²SCAN+rVV10": 49.3, "r²SCAN": 47.4, "PBEsol": 50.0, "LDA": 51.7}, {"member": "n = 2 (Zr30Cd2O62)", "r²SCAN+rVV10": 44.7, "r²SCAN": 43.2, "PBEsol": 45.6, "LDA": 46.8}, {"member": "n = 3 (Zr29Cd3O61)", "note": "No value, as the reversed state relaxed to a structure nearer to the tetragonal phase."}], "agreement": {"margin": 0.3, "all methods": {"on_each_member's_sign": {"agree": 3, "disagree": 0}, "on_each_pair's_order": {"agree": 3, "disagree": 0}}, "r²SCAN against r²SCAN+rVV10": {"on_each_member's_sign": {"agree": 3, "disagree": 0}, "on_each_pair's_order": {"agree": 3, "disagree": 0}, "mean_difference": -1.8, "mean_absolute_difference_as_percent_of_the_mean_size": 3.7, "mean_absolute_difference_in_changes_between_members_as_percent_of_their_mean_size": 5.6}, "PBEsol against r²SCAN+rVV10": {"on_each_member's_sign": {"agree": 3, "disagree": 0}, "on_each_pair's_order": {"agree": 3, "disagree": 0}, "mean_difference": 0.8, "mean_absolute_difference_as_percent_of_the_mean_size": 1.6, "mean_absolute_difference_in_changes_between_members_as_percent_of_their_mean_size": 2.2}, "LDA against r²SCAN+rVV10": {"on_each_member's_sign": {"agree": 3, "disagree": 0}, "on_each_pair's_order": {"agree": 3, "disagree": 0}, "mean_difference": 2.4, "mean_absolute_difference_as_percent_of_the_mean_size": 4.9, "mean_absolute_difference_in_changes_between_members_as_percent_of_their_mean_size": 6.7}}}, {"quantity": "the polarisation that reverses across the cation planes, in μC/cm²", "methods_and_checks": ["DFT, from structures that the learned potential PET-MAD proposed. Each semilocal functional has its own relaxations, and any other method is a single point on those of r²SCAN+rVV10. The nearest checks against measurements follow, for r²SCAN+rVV10. The polarisation by the tetragonal route, against spontaneous ones inferred from Y-doped HfO2 films: 12% off on 3 values (mark 20%). This met our marks. That polarisation, against √3 times the remanent one of (111) HfO2 films with Ce, Y or Zr: 2.1 times as large on 5 values (mark 20%); the changes are 46% off; 2 of 2 go the right way. This missed our marks. A remanent value counts only the part of a film that is polar and switches."], "members": [{"member": "n = 0 (Zr32O64)", "r²SCAN+rVV10": 66.5, "r²SCAN": 67.8, "PBEsol": 66.2, "LDA": 66.1}, {"member": "n = 1 (Zr31CdO63)", "r²SCAN+rVV10": 64.7, "r²SCAN": 66.0, "PBEsol": 64.6, "LDA": 64.7}, {"member": "n = 2 (Zr30Cd2O62)", "r²SCAN+rVV10": 62.4, "r²SCAN": 63.5, "PBEsol": 62.3, "LDA": 62.7}, {"member": "n = 3 (Zr29Cd3O61)", "note": "No value, as the reversed state distorted past our own limits for counting it as that phase, or changed its variant."}], "agreement": {"margin": 0.3, "all methods": {"on_each_member's_sign": {"agree": 3, "disagree": 0}, "on_each_pair's_order": {"agree": 3, "disagree": 0}}, "r²SCAN against r²SCAN+rVV10": {"on_each_member's_sign": {"agree": 3, "disagree": 0}, "on_each_pair's_order": {"agree": 3, "disagree": 0}, "mean_difference": 1.23, "mean_absolute_difference_as_percent_of_the_mean_size": 1.9, "mean_absolute_difference_in_changes_between_members_as_percent_of_their_mean_size": 4.9}, "PBEsol against r²SCAN+rVV10": {"on_each_member's_sign": {"agree": 3, "disagree": 0}, "on_each_pair's_order": {"agree": 3, "disagree": 0}, "mean_difference": -0.167, "mean_absolute_difference_as_percent_of_the_mean_size": 0.3, "mean_absolute_difference_in_changes_between_members_as_percent_of_their_mean_size": 4.9}, "LDA against r²SCAN+rVV10": {"on_each_member's_sign": {"agree": 3, "disagree": 0}, "on_each_pair's_order": {"agree": 3, "disagree": 0}, "mean_difference": -0.0333, "mean_absolute_difference_as_percent_of_the_mean_size": 0.4, "mean_absolute_difference_in_changes_between_members_as_percent_of_their_mean_size": 17.1}}}]}